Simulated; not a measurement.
{"formula": "CsCu2I2Cl", "space_group": "P2_1/m", "property": "relaxed structure and formation energy", "method": {"name": "r²SCAN+rVV10", "program": "dft"}, "notes": ["A learned potential took the relaxation's first steps, and DFT finished it. No distortion of lower symmetry was looked for, except any that an order of spins or orbitals brings, so the crystal may be unstable against one.", "The values with spin–orbit coupling rest on a further run, with no atom moved. All the others leave it out.", "The hull is built from a list of measured and predicted phases of these elements, in the same method. Most of those were relaxed by a learned potential and then loosely by DFT, which in a few left the potential's cell as it was.", "In our tests the cohesive energies of 22 transition metals missed by 0.4 eV per atom on average, and a compound carries its elements' errors in proportion.", "A label such as I1 counts that element's sites, in the structure's order.", "The formation energy is relative to bcc Cs, fcc Cu, solid I₂ and Cl₂ molecules.", "Our list of phases has no other structure of this formula, so none was compared.", "r²SCAN binds monovalent Cu in halides too weakly against divalent Cu and the metal, by 0.3 to 0.5 eV for each Cu atom in our tests against measurement. So it makes the real CuCl, CuBr and CuI unstable, and halides with less Cu too stable.", "r²SCAN+rVV10 puts Cu's and Ag's filled d levels too high, so such a compound's gap is typically 1 to 2 eV too narrow, and can close."], "structure": {"cell": {"a": 7.73, "b": 5.829, "c": 8.525, "beta": 108.05}, "sites": [["Cs", "2e", 0.1138, 0.25, 0.3192], ["Cu", "4f", 0.3863, 0.5224, 0.8541], ["I", "2e", 0.6384, 0.25, 0.4135], ["I", "2e", 0.6793, 0.25, 0.9041], ["Cl", "2e", 0.1456, 0.25, 0.7789]], "relaxed_in": "r²SCAN+rVV10", "before_relaxation": {"source": "a calculated one, made by putting other elements into a structure from the Materials Project or the Crystallography Open Database and relaxing it with the learned potential PET-OMat", "space_group": "P2_1/m", "cell": {"a": 8.027, "b": 5.826, "c": 9.211, "beta": 110.85}, "sites": [["Cs", "2e", 0.1167, 0.25, 0.3389], ["Cu", "4f", 0.3869, 0.5224, 0.8561], ["I", "2e", 0.6235, 0.25, 0.3935], ["I", "2e", 0.6797, 0.25, 0.9218], ["Cl", "2e", 0.1474, 0.25, 0.7648]]}}, "values": {"formation_energy_eV_per_atom": -0.903, "energy_above_hull_meV_per_atom": 7, "cohesive_energy_eV_per_atom": 3.11, "band_gap_eV": 2.39, "gap_is_direct": true, "least_direct_gap_eV": 2.39, "density_g_per_cm3": 4.99, "volume_Å3_per_atom": 30.44, "magnetic_order": "none", "formation_energy_with_spin_orbit_eV_per_atom": -0.894, "band_gap_with_spin_orbit_eV": 2.33, "least_direct_gap_with_spin_orbit_eV": 2.33, "dimensions_of_bonding": 3, "is_polar": false, "nearest_neighbours_Å": {"Cu–Cl": 2.38, "Cu–I": 2.59, "Cs–Cl": 3.49}, "neighbours": {"Cs": "3 Cl (2 at 3.49 and 1 at 3.85 Å), 7 I at 3.83 to 4.07 Å and 2 Cu at 3.92 Å", "Cu": "1 Cl at 2.38 Å, 2 Cu at 2.58 and 2.65 Å and 3 I (1 at 2.59, 1 at 2.63 and 1 at 2.69 Å) [CuClI₃ tetrahedron, angles 101 to 122°]", "I1": "2 Cu at 2.59 Å (62° apart) and 4 Cs (2 at 3.83, 1 at 3.88 and 1 at 4.00 Å)", "I2": "4 Cu (2 at 2.63 and 2 at 2.69 Å) and 3 Cs (1 at 4.05 and 2 at 4.07 Å)", "Cl": "2 Cu at 2.38 Å (84° apart) and 3 Cs (2 at 3.49 and 1 at 3.85 Å)"}, "lowest_mixture_of_other_formulas": [{"formula": "Cu4I5", "space_group": "I-4", "share_of_atoms": 0.6, "formation_energy_eV_per_atom": -0.215, "structure_is_from": "OQMD"}, {"formula": "CsCl", "space_group": "Pm-3m", "share_of_atoms": 0.333, "formation_energy_eV_per_atom": -2.341, "structure_is_from": "the Materials Project"}, {"formula": "Cu", "share_of_atoms": 0.067}], "energy_above_that_mixture_meV_per_atom": 7}, "notes_on_the_results": {"notes": ["Through its 3 I and 1 Cl, Cu shares edges with 3 Cu, and corners with 2 Cu (Cu–I–Cu 94°). That count leaves out Cs.", "No moments survive from a start with parallel spins.", "The band gap is direct, at Γ."], "on_the_method": {"known_error": "On compounds with a large volume per atom in our tests, it missed measured formation enthalpies by 0.06 eV per atom and volumes by 1.7% on average. Its competing phases and elements may have used any of our builds. Put on one zero, their energies agreed within 0.13 meV per atom in nine of ten, but about one magnetic run in fifty ended in another state."}}, "run_times": {"relaxation_and_ground_state": ["The learned potential PET-MAD, first guess at the structure, which DFT may not use (12 atoms): 12 s on 4 vCPUs (Intel Xeon).", "r²SCAN+rVV10 single point, 2 runs (12 atoms): 4 s (18 k-points) and 25 s (24 k-points, spin-polarised) on 4 vCPUs.", "r²SCAN+rVV10 single point (12 atoms, 120 k-points): 5 s on 16 vCPUs (AMD EPYC).", "r²SCAN+rVV10 relaxation (12 atoms, 24 k-points, 8 steps): 17 s on 16 vCPUs (Intel Xeon).", "r²SCAN+rVV10 single point with band energies (12 atoms, 24 k-points, bands at 84 k-points): 8 s on 16 vCPUs (Intel Xeon).", "r²SCAN+rVV10 single point with band energies (12 atoms, 24 k-points, bands at 15 k-points): 19 s on 4 vCPUs (Intel Xeon).", "r²SCAN+rVV10+SOC single point with band energies (12 atoms, 18 k-points, bands at 12 k-points): 16 s on 16 vCPUs (Intel Xeon).", "Together these used 16 vCPU-minutes."]}}